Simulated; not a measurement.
{"property": "XPS core-level shifts at a defect", "host": "diamond", "formula": "C", "space_group": "Fd-3m", "defect": "N on a site of C next to an interstitial H", "symbol": "N_C–H_i(0)", "charge": 0, "series": ["Core-level shifts of N in diamond", "Core-level shifts of the host's atoms around a guest on a site of C next to an interstitial H in diamond"], "method": "Every value is calculated by DFT, and not measured, in the plane-wave PAW program VASP 6.6.1. The cell has 216 sites, on a lattice from r²SCAN in our DFT code, with one mean-value k-point, a cutoff of 410 eV and the PAW files C, H and N. The start is the lowest state of this charge in an earlier search of many sites, shapes and spins, in r²SCAN and HSE06. Its relaxation is in the meta-GGA r²SCAN, as a closed shell. That state's bonds, charges and core levels are used to choose at most three atoms, within 5.5 Å of the defect. On that structure, r²SCAN, the screened hybrid HSE06 and the GGA PBEsol give each one's binding energy as the difference of two total energies (ΔSCF), without and with a whole core hole. Its electron leaves the cell, the valence electrons relax, and the atoms and the other core electrons are held. The hole has no spin, and there is no spin–orbit coupling. Such an energy holds a constant of the PAW file, so only its shift is given, from a reference in the same supercell. Our own code aligns each cell with the perfect one by its far atoms' core levels, and takes out the potential of a charged defect's images, as Kumagai and Oba's point charges (Phys. Rev. B 89, 195205) in the crystal's calculated static permittivity. The warm-ups start from neutral atoms' density, which in a charged cell draws a harmless warning from VASP's mixer (BRMIX).", "definitions": "A positive shift is to a higher binding energy. It's that between two peaks of one sample, with one Fermi level, in the limit of few defects. A defect that moves the Fermi level also moves all the peaks together, which isn't counted. A charged defect's own potential is counted, with no screening by free carriers or by a nearby defect of the other sign. The initial-state part is from the Kohn–Sham core level in the ground state, and the screening part is the rest, which is negative where the electrons screen the hole better than at the reference. The final state is the one that an SCF with a closed shell reached, and there are no satellites, widths or intensities. Few atoms lie beside a dilute defect, so a shift doesn't show that its peak could be seen. A small v is a vacancy.", "lab_check": "This method missed its lab check, whose mark was a mean miss of 25%. On 36 shifts of a host's atom with one or two known bonds changed, r²SCAN's mean miss was 0.63 eV, or 56% of the measured shifts' mean size (59% in HSE06 and 52% in PBEsol). Of the 34 that were measured at 0.3 eV or more, it gave 33 the right sign and 1 almost no shift, but it gave the smaller shift of Si–H in silicon the wrong sign. All are lines of O, C, Si, Ge or As, so no metal's line was checked, and none was measured at a lone defect in a bulk crystal. They are of the same bond at a surface, at an interface or in a film, where its strain, screening and charge differ. Our shift was too large in 13 of the 14 where our defect was charged (mostly O–H), and too small in 15 of the 22 where it was neutral. On 6 shifts between two forms of a guest, mostly in heavily doped or implanted samples, r²SCAN's mean miss was 2.55 eV (89%), with every sign right. Most of that miss is from two shifts in SiO₂ between forms of opposite charge, which it made about 2.5 times too large.", "known_error": "In our tests in r²SCAN, a cell about twice as large moved 35 shifts at 16 charged defects by a mean 0.02 eV (1.5% of their mean size) and at most 0.08, and 12 shifts at 6 neutral ones by a mean 0.04 eV (6%) and at most 0.15, at a deep defect in silicon. A cutoff of 600 eV with harder PAW files for the light elements moved 20 shifts by a mean 0.01 eV (0.7%). Like atoms' core levels in the perfect cells differ by up to 0.04 eV, and mostly by under 0.01, so a shift of under 0.1 eV means little. Searching 61 defects again, with three times the random moves, found a lower state at 7 of their 183 stable charges (4%).", "notes": ["H has no core level.", "With one k-point, atoms that should be alike beside a deep defect in silicon can differ in their places and shifts, and the most shifted of them is the one given. This host has shown the same error."], "lines": [{"line": "N 1s", "atom": "N2", "which": "the defect's own N", "neighbours_in_r²SCAN": "1 H at 1.30 Å and 3 C at 1.45 Å", "against": "the line of N_C(+1) in the same crystal", "shift_eV": {"r²SCAN": -3.74, "HSE06": -3.93, "PBEsol": -3.7}, "agreement_between_methods": "The three methods agree on the sign. They span 0.23 eV, or 6% of their mean size.", "parts_in_r²SCAN_eV": {"initial_state": -4.35, "screening": 0.61}, "alignment_and_images_included_in_r²SCAN_eV": -0.62, "reference_sites_in_r²SCAN": [{"neighbours": "4 C at 1.56 Å"}]}, {"line": "C 1s", "atom": "C3", "which": "the C whose bonds the defect changes most, or one of several such, which is on or near a site of its own, 1.0 Å from the nearest part of the defect", "neighbours_in_r²SCAN": "1 H at 1.04 Å and 3 C at 1.49 Å", "against": "the line of C in the perfect crystal", "shift_eV": {"r²SCAN": -2.25, "HSE06": -2.35, "PBEsol": -2.21}, "agreement_between_methods": "The three methods agree on the sign. They span 0.14 eV, or 6% of their mean size.", "parts_in_r²SCAN_eV": {"initial_state": -2.48, "screening": 0.23}, "alignment_and_images_included_in_r²SCAN_eV": 0.01, "reference_sites_in_r²SCAN": [{"neighbours": "4 C at 1.54 Å"}]}, {"line": "C 1s", "atom": "C6", "which": "of the C at and around the defect, the one with the largest positive initial-state shift, which is on or near a site of its own, 1.5 Å from the nearest part of the defect", "neighbours_in_r²SCAN": "1 N at 1.45 Å and 3 C at 1.51 to 1.56 Å", "against": "the line of C in the perfect crystal", "shift_eV": {"r²SCAN": 0.96, "HSE06": 0.97, "PBEsol": 0.93}, "agreement_between_methods": "The three methods agree on the sign. They span 0.04 eV, or 4% of their mean size.", "parts_in_r²SCAN_eV": {"initial_state": 0.91, "screening": 0.05}, "alignment_and_images_included_in_r²SCAN_eV": 0.01, "reference_sites_in_r²SCAN": [{"neighbours": "4 C at 1.54 Å"}]}], "structure_in_r²SCAN": {"shape": "One H lies between the sites, with 1 C at 1.04 Å. One N lies 0.46 Å from a 4-fold site of C, with 1 H at 1.30 Å and 3 C at 1.45 Å. Those two atoms are 1.30 Å apart.", "largest_force_eV_per_Å": 0.02, "triplet_above_the_closed_shell_at_this_structure_and_k_point_eV": 4.2, "nearest_and_most_shifted_atoms": {"columns": "atom, x, y and z (Å from the defect's middle), and initial-state shift (eV; C 1s and N 1s) from its own site in the perfect crystal, or for one of the defect's own atoms from its reference", "rows": ["H1 -0.377 -0.373 -0.373 –", "N2 0.377 0.373 0.373 -4.35", "C3 -0.974 -0.973 -0.973 -2.48", "C4 1.055 1.054 -0.715 +0.91", "C5 1.055 -0.715 1.054 +0.91", "C6 -0.714 1.054 1.054 +0.91", "C7 -1.729 -1.730 0.060 -0.35", "C8 -1.729 0.060 -1.730 -0.35", "C9 0.061 -1.729 -1.729 -0.35", "C10 1.943 0.122 1.942 -0.07", "C11 1.943 1.942 0.122 -0.07", "C12 0.123 1.942 1.942 -0.07", "C13 1.874 -1.642 0.106 +0.23", "C14 1.874 0.106 -1.642 +0.23", "C15 0.107 1.873 -1.642 +0.23", "C16 0.107 -1.642 1.872 +0.23", "C17 -2.608 -0.793 -2.609 -0.27"]}, "references": {"N_C(+1)": "One N lies on a 4-fold site of C, with 4 C at 1.56 Å."}, "primitive_cell_Å": ["0.0000 1.7799 -1.7799", "-1.7799 -1.7799 0.0000", "0.0000 1.7799 1.7799"], "supercell_matrix": [[-3, 0, 3], [-3, 0, -3], [-3, -6, -3]], "nearest_image_Å": 10.7}, "run_times": ["r²SCAN relaxation in VASP, with core levels and a triplet's single point, 2 runs (216 to 217 atoms): 276 to 300 s each on 16 vCPUs (AMD EPYC).", "r²SCAN relaxation of the perfect cell in VASP, with core levels and Bader charges (216 atoms): 156 s on 16 vCPUs (AMD EPYC).", "r²SCAN single point in VASP, and its Bader charges in critic2 (216 atoms): 141 s on 16 vCPUs (AMD EPYC).", "r²SCAN single points without a core hole and with each, in VASP, from a semilocal warm-up, 3 runs (216 to 217 atoms): 201 to 256 s each on 16 vCPUs (AMD EPYC, Intel Xeon).", "HSE06 single point without a core hole, in VASP, from a semilocal warm-up, 3 runs (216 to 217 atoms): 262 to 394 s each on 16 vCPUs (AMD EPYC).", "HSE06 single point with a core hole, in VASP, from a semilocal warm-up, 5 runs (216 to 217 atoms): 185 to 384 s each on 16 vCPUs (AMD EPYC).", "PBEsol single points without a core hole and with each, in VASP, from a semilocal warm-up, 3 runs (216 to 217 atoms): 156 to 228 s each on 16 vCPUs (AMD EPYC).", "PBEsol single point without a core hole, in VASP, from a semilocal warm-up (216 atoms): 80 s on 16 vCPUs (AMD EPYC)."]}